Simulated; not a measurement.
{"formula": "Ti2VNiIr2Al2", "space_group": "P-4m2", "property": "altermagnetism and spin splitting", "method": {"name": "r²SCAN", "program": "dft", "known_error": "Its classing of a given order agreed with a second analysis for all 137 antiferromagnets in our tests, so it is as sure as the calculated order and structure."}, "notes": ["The values leave out spin–orbit coupling.", "The remaining notes are on the crystal's structure and ground state.", "The ground state's two gaps alone don't show whether spin–orbit coupling has inverted the bands.", "r²SCAN can choose the wrong magnetic order, or give one to a crystal that really has none."], "caution": "The crystal's structure or ground state is in some doubt; see the notes after the results.", "structure": {"cell": {"a": 4.289, "c": 6.096}, "sites": [["Ti", "2g", 0, 0.5, 0.2535], ["V", "1a", 0, 0, 0], ["Ni", "1c", 0.5, 0.5, 0.5], ["Ir", "1b", 0.5, 0.5, 0], ["Ir", "1d", 0, 0, 0.5], ["Al", "2g", 0, 0.5, 0.7406]], "relaxed_in": "r²SCAN", "starting_structure": "a calculated one from the Open Quantum Materials Database"}, "values": {"is_altermagnet": false, "largest_spin_moment_within_a_sphere_μB": 2.09}, "ground_state": {"method": "r²SCAN", "program": "dft", "energy_above_hull_meV_per_atom": 0, "magnetic_order": "antiferromagnetic"}, "notes_on_the_results": {"notes": ["In the calculated order, spins are opposed in half of the Ni–Ni pairs at 4.29 Å and in half of the V–V pairs at 4.29 Å. The real crystal's pattern can be another.", "It isn't an altermagnet, since a translation takes one spin's atoms to the other's, which makes the two spins' bands the same at every k-point. None of the orders that were searched is one.", "The remaining notes are on the crystal's structure and ground state.", "In its magnetic order, a distortion shifts atoms by up to 0.01 Å, which is averaged out in the structure that is given.", "Calculated moments can open a gap as narrow as this crystal's in one that is really a metal, as r²SCAN's do in TaSe₂, though a real gap may also be wider."]}}